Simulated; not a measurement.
{"formula": "YMgCo2Ni2", "space_group": "Imm2", "property": "electric field gradients and quadrupole couplings", "method": {"name": "r²SCAN", "program": "our DFT code", "known_error": "In our tests on 74 crystals, none a known magnet or with a U, 83 quadrupole couplings lay typically 10% from the measured ones, but small ones can be far off, and in four salts with nearly degenerate d orbitals Fe's Mössbauer splittings were mostly 1.6 to 3 times too large."}, "notes": ["The gradients are for atoms at rest. Vzz is the tensor's principal value of largest size. A coupling is the size of eQVzz/h, for the isotope's tabulated quadrupole moment Q (Stone, IAEA, INDC(NDS)-0833, 2021).", "The gradient at Ni is less sure than the known error says. In our repeats of gradients over 0.3 × 10²¹ V/m² that passed our other checks, our DFT code's and VASP's sizes differed by over a quarter at 17 of 48 sites of Ni and 12 of 44 of Ir, against 4% of all others.", "The gradients are those of the magnetic state, whose order, uneven filling of the orbitals or slight distortion can give a site a gradient or an asymmetry that the structure's symmetry forbids. Where it makes a site's atoms differ, the largest is given. An NQR line leaves out the hyperfine field of that order, which would split it.", "The remaining notes are on the crystal's structure and ground state.", "r²SCAN puts the magnetic metals Cr, Fe and Co too low in energy beside many of their compounds, so one that has been made can seem unstable, most of all where that element is among its competing phases.", "r²SCAN can give a metal moments that are too large, or that the real one lacks, and can choose the wrong order."], "caution": "Some of these results are doubtful; see the notes after them.", "values": {"sites": {"Y": {"Vzz_1e21_V_per_m2": 0.98, "asymmetry": 0.75}, "Mg": {"Vzz_1e21_V_per_m2": -0.03}, "Co": {"Vzz_1e21_V_per_m2": -3.43, "asymmetry": 0.59, "Vzz_axis": "along a (towards a neighbouring Co)", "isotope": "59Co", "quadrupole_coupling_size_MHz": 34.9, "highest_NQR_line_MHz": 7.2}, "Ni": {"Vzz_1e21_V_per_m2": 3.93, "asymmetry": 0.44, "isotope": "61Ni", "quadrupole_coupling_size_MHz": 15.4, "highest_NQR_line_MHz": 7.95}}}, "structure": {"cell": {"a": 4.853, "b": 5.053, "c": 7.007}, "sites": [["Y", "2a", 0, 0, 0], ["Mg", "2b", 0, 0.5, 0.2438], ["Co", "4c", 0.2527, 0, 0.3727], ["Ni", "4d", 0, 0.2475, 0.6229]], "relaxed_in": "r²SCAN", "starting_structure": "a calculated one from the Materials Project"}, "ground_state": {"method": "r²SCAN", "program": "our DFT code", "energy_above_hull_meV_per_atom": 29, "magnetic_order": "ferromagnetic"}, "notes_on_the_results": {"notes": ["By Löwdin's projections, Co's d orbitals hold 7.83 electrons, and dxy + dx²−y² − (dxz + dyz)/2 − dz² is 0.00, with z along the axis of Vzz. These counts move charge from anions to cations, so they compare only between sites with like neighbours, and to about 0.03 electron. A positive imbalance makes Vzz more positive, but uneven p orbitals, which aren't counted, often outweigh it.", "At Y, Mg and Ni, a coarser mesh of k-points may change the gradient by up to a quarter, or by 0.04 × 10²¹ V/m² where it is small.", "At Mg the asymmetry comes out as 0.65, and 25Mg's coupling and highest NQR line as 0.121 and 0.034 MHz. Only Vzz is given as a value, and it shows only that the gradient is near zero, since in a metal so small a one may be mostly the k-mesh's noise."]}, "run_times": {"this_property": ["Our DFT code, r²SCAN single point with electric field gradients, 2 runs (6 atoms, spin-polarised): 84 s (13×13×13 k-mesh) and 2.7 min (4,608 k-points) on 16 vCPUs (AMD EPYC).", "Our DFT code, r²SCAN single point (6 atoms, 1,440 k-points, spin-polarised): 81 s on 16 vCPUs (AMD EPYC).", "Together these used 87 vCPU-minutes."]}}